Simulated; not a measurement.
{"formula": "C12H18N2O2", "space_group": "C2/c", "property": "band gap", "method": {"name": "HSE06, without phonons or spin–orbit coupling, but for the values that name the coupling", "program": "dft", "known_error": "In our tests on crystals of molecules or rare-gas atoms, HSE06's gap was 2 to 4.6 eV narrower than our G₀W₀'s and 3.8 narrower than one measured band gap, though 0.3 above one edge of absorption."}, "notes": ["Coordinates of k are in the reciprocal axes of the conventional cell."], "structure": {"cell": {"a": 11.768, "b": 9.195, "c": 11.289, "beta": 119.62}, "sites": [["C", "8f", 0.0443, 0.066, 0.151], ["C", "8f", 0.0628, 0.3461, 0.6711], ["C", "8f", 0.0733, 0.348, 0.8911], ["C", "8f", 0.0742, 0.2872, 0.2756], ["C", "8f", 0.1009, 0.0559, 0.3859], ["C", "8f", 0.1353, 0.3466, 0.8135], ["H", "8f", 0.0538, 0.1319, 0.0759], ["H", "8f", 0.0858, 0.0416, 0.6558], ["H", "8f", 0.0962, 0.3477, 0.206], ["H", "8f", 0.1303, 0.354, 1.0014], ["H", "8f", 0.1277, 0.3361, 0.3765], ["H", "8f", 0.1301, 0.0568, 0.8857], ["H", "8f", 0.1645, 0.1031, 0.4861], ["H", "8f", 0.2177, 0.3542, 0.6485], ["H", "8f", 0.2411, 0.3487, 0.8639], ["O", "8f", 0.1189, 0.3452, 0.5914], ["N", "8f", 0.1211, 0.1365, 0.2848]], "relaxed_in": "r²SCAN+rVV10", "starting_structure": "a measured one from the Crystallography Open Database"}, "values": {"band_gap_eV": 4.21, "gap_type": "indirect", "valence_top_at": "Γ", "conduction_bottom_at": "zone-boundary point k = (1, 0, 0)", "least_direct_gap_eV": 4.25, "least_direct_gap_at": "zone-boundary point k = (1, 0, 0)", "band_gap_with_spin_orbit_eV": 4.21}, "ground_state": {"method": "r²SCAN+rVV10", "program": "dft", "energy_above_hull_meV_per_atom": 166, "band_gap_eV": 3.36, "magnetic_order": "none"}, "notes_on_the_results": {"notes": ["Spin–orbit coupling doesn't change the gap in r²SCAN on this structure, and so is taken not to change HSE06's.", "The remaining notes are on the crystal's structure and ground state.", "Its volume ends 7% smaller than in the measured structure from which it began. The calculation leaves out thermal and zero-point expansion."]}, "run_times": {"this_property": ["HSE06 single point with band energies (68 atoms, 12 k-points, bands at 3 k-points): 44 s on 16 vCPUs (Intel Xeon).", "r²SCAN single point, 2 runs (68 atoms): 11 s (18 k-points) and 23 s (75 k-points) on 16 vCPUs (Intel Xeon).", "r²SCAN single point with band energies, 2 runs (68 atoms, 18 k-points): 15 s (bands at 12 k-points) and 23 s (bands at 66 k-points) on 16 vCPUs (Intel Xeon).", "r²SCAN+SOC single point with band energies (68 atoms, 18 k-points, with a search for the band edges over many further k-points): 28 s on 16 vCPUs (Intel Xeon).", "Together these used 38 vCPU-minutes.", "Of these, the runs added for a study of the band edges with spin–orbit coupling (methods run: r²SCAN, r²SCAN+SOC) used 27 vCPU-minutes.", "A calculation may also rest on runs that weren't added for it."]}}